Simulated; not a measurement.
{"formula": "MgSbF6", "space_group": "R-3", "property": "altermagnetism and spin splitting", "method": {"name": "r²SCAN", "program": "dft", "known_error": "Its classing of a given order agreed with a second analysis for all 137 antiferromagnets in our tests, so it is as sure as the calculated order and structure."}, "notes": ["The values leave out spin–orbit coupling.", "The remaining notes are on the crystal's structure and ground state.", "r²SCAN can choose the wrong magnetic order, or give one to a crystal that really has none."], "caution": "The crystal's structure or ground state is in some doubt; see the notes after the results.", "structure": {"cell": {"a": 5.231, "c": 14.037}, "sites": [["Mg", "3a", 0, 0, 0], ["Sb", "3b", 0, 0, 0.5], ["F", "18f", 0.0051, 0.3812, 0.749]], "relaxed_in": "r²SCAN", "starting_structure": "a calculated one from the Materials Project"}, "values": {"is_altermagnet": false, "largest_spin_moment_within_a_sphere_μB": 0.17}, "ground_state": {"method": "r²SCAN", "program": "dft", "energy_above_hull_meV_per_atom": 132, "magnetic_order": "antiferromagnetic"}, "notes_on_the_results": {"notes": ["In the calculated order, spins are parallel out to 2.89 Å, and opposed in half of the F–F pairs at 3.09 Å and in all at 3.43 Å. The real crystal's pattern can be another.", "It isn't an altermagnet, since a translation takes one spin's atoms to the other's, which makes the two spins' bands the same at every k-point. None of the orders that were searched is one.", "The remaining notes are on the crystal's structure and ground state.", "In r²SCAN, a gap as narrow as this crystal's is often half the real one, or less.", "By the formula's charges, its Sb has a partly filled s shell, so in the real crystal those ions may split into two valences, and have no moments. In our tests the lowest forms of BaBiO₃, SrBiO₃ and BiO₂ had two Bi sites and no moments."]}}